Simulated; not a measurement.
{"formula": "KCuSe", "space_group": "P6_3/mmc", "property": "electronic permittivity and Born charges", "method": {"name": "HSE06 perturbation theory, with the ions held, on the structure from r²SCAN", "program": "dft", "known_error": "In our tests of HSE06 on 19 crystals without moments, the electronic permittivity was typically 2% from the measured one, and at worst 35% too low."}, "notes": ["The indices and the reflectance, at normal incidence, hold well below the gap and above the vibrations, and the polarisability is by Clausius and Mossotti's relation. A single permittivity is a mean over directions, and the single index and the reflectance follow from the mean electronic permittivity. The principal indices are listed lowest first, and the birefringence is their spread.", "Tensors have x along a and y in the plane of a and b, and a Born tensor is that of the atom at its site's listed position, with a row for each direction of the field.", "The structure's stability wasn't tested in HSE06.", "The remaining notes are on the crystal's structure and ground state.", "A real form can lie above another if it is made at high pressure or temperature. DFT can also misrank two forms, as r²SCAN puts rutile above anatase, and hcp Co above bcc.", "r²SCAN puts Cu's and Ag's filled d levels too high, so such a compound's gap is typically 0.6 to 1.1 eV too narrow, and can close."], "caution": "Some of these results are doubtful; see the notes after them.", "values": {"electronic_permittivity": 5.25, "refractive_index": 2.29, "principal_refractive_indices": [1.895, 2.465, 2.465], "birefringence": 0.57, "reflectance_below_the_gap": 0.154, "electronic_polarisability_Å3_per_formula_unit": 10.1, "electronic_permittivity_tensor": [[6.07, 0, 0], [0, 6.07, 0], [0, 0, 3.59]], "born_charges_e": [{"site": "K", "mean": 1.16, "tensor": [[1.02, 0, 0], [0, 1.02, 0], [0, 0, 1.43]]}, {"site": "Cu", "mean": 0.77, "tensor": [[1.26, 0, 0], [0, 1.26, 0], [0, 0, -0.2]]}, {"site": "Se", "mean": -1.93, "tensor": [[-2.28, 0, 0], [0, -2.28, 0], [0, 0, -1.23]]}]}, "structure": {"cell": {"a": 4.157, "c": 9.654}, "sites": [["K", "2a", 0, 0, 0], ["Cu", "2c", "1/3", "2/3", 0.25], ["Se", "2d", "1/3", "2/3", 0.75]], "relaxed_in": "r²SCAN", "starting_structure": "a measured one from the Crystallography Open Database"}, "ground_state": {"method": "r²SCAN", "program": "dft", "energy_above_hull_meV_per_atom": 13, "magnetic_order": "none"}, "notes_on_the_results": {"notes": ["Those differ slightly, which adds to the error of any difference between the runs, and can by itself fail a check.", "The field's first k-mesh was too coarse, so HSE06's response is from a finer one.", "Where the gap without exact exchange is narrow or closed, as it is here, HSE06's electronic permittivity can be far off.", "The remaining notes are on the crystal's structure and ground state.", "Another structure of this formula, one from Alexandria in space group Cmcm, lies 8 meV per atom below the crystal."]}, "run_times": {"this_property": ["HSE06 single point (6 atoms, 81 k-points): 12 s on 16 vCPUs (Intel Xeon).", "HSE06 DFPT permittivity and Born charges with their ground state (6 atoms, 81 k-points): 6.7 min on 16 vCPUs (Intel Xeon).", "r²SCAN DFPT permittivity and Born charges with their ground state (6 atoms, 81 k-points): 94 s on 4 vCPUs (Intel Xeon).", "r²SCAN DFPT permittivity and Born charges with their ground state (6 atoms, 324 k-points, further k-points of its own for the field's response): 24 s on 16 vCPUs (AMD EPYC).", "HSE06 DFPT permittivity and Born charges with their ground state (6 atoms, 324 k-points, further k-points of its own for the field's response): 3.8 min on 32 vCPUs (Intel Xeon).", "Together these used 4.1 vCPU-hours."]}}